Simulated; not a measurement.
{"formula": "C13H16O2", "space_group": "P-1", "property": "spin–orbit splittings at the band edges", "method": {"name": "r²SCAN with spin–orbit coupling", "program": "dft", "known_error": "In our tests on 11 semiconductors with no atom heavier than tellurium, r²SCAN's split-off energies were typically 5% under the measured ones (in Carrier and Wei, arXiv:cond-mat/0403409), while its gaps are usually too narrow, and its spin splittings have had only one test against measurement (Sakano et al., arXiv:1205.3005)."}, "notes": ["The bands, and so the gap, were made self-consistent with spin–orbit coupling, with no atom moved.", "The crystal has an inversion, which with time reversal keeps every level twofold, so no band's spins are split.", "Coordinates of k are in the reciprocal axes of the conventional cell.", "The remaining notes are on the crystal's structure and ground state.", "In a crystal of molecules, the gap in r²SCAN+rVV10 was typically 35 to 45% narrower than by G₀W₀ in our tests."], "values": {"r²SCAN_gap_without_the_coupling_eV": 2.78, "r²SCAN_gap_with_the_coupling_eV": 2.78, "valence_top_at": "zone-boundary point k = (0, 0.5, 0)", "conduction_bottom_at": "near k = (0.52, −0.42, 0.25)", "valence_spin_splitting_meV": 0, "valence_spin_splitting_coefficient_α_eV_Å": 0, "conduction_spin_splitting_meV": 0, "conduction_spin_splitting_coefficient_α_eV_Å": 0}, "structure": {"cell": {"a": 5.766, "b": 7.526, "c": 11.662, "alpha": 79.23, "beta": 81.88, "gamma": 89.39}, "sites": [["C", "2i", 0.0688, 0.2187, 0.3437], ["C", "2i", 0.0651, 0.8042, 0.8333], ["C", "2i", 0.0862, 0.1192, 0.259], ["C", "2i", 0.0837, 0.7282, 0.0296], ["C", "2i", 0.1037, 0.6378, 0.6803], ["C", "2i", 0.187, 0.6498, 0.7803], ["C", "2i", 0.2198, 0.4955, 0.6199], ["C", "2i", 0.2255, 0.1545, 0.4339], ["C", "2i", 0.2449, 0.963, 0.2769], ["C", "2i", 0.2824, 0.8632, 0.9701], ["C", "2i", 0.3511, 0.9912, 0.3881], ["C", "2i", 0.3806, 0.522, 0.8063], ["C", "2i", 0.3862, 0.406, 0.7079], ["H", "2i", -0.012, 0.7664, 0.1086], ["H", "2i", 0.0952, 0.3978, 0.6031], ["H", "2i", 0.1287, 0.1148, 0.5229], ["H", "2i", 0.1457, 0.5896, 0.0502], ["H", "2i", 0.1478, 0.834, 0.2916], ["H", "2i", 0.29, 0.9778, 0.0143], ["H", "2i", 0.316, 0.5544, 0.5332], ["H", "2i", 0.3308, 0.8698, 0.4567], ["H", "2i", 0.3507, 0.2601, 0.4393], ["H", "2i", 0.3269, 0.2677, 0.7465], ["H", "2i", 0.3507, 0.4382, 0.8947], ["H", "2i", 0.3822, 0.9606, 0.2025], ["H", "2i", 0.453, 0.7977, 0.962], ["H", "2i", 0.4356, 0.6031, 0.3366], ["H", "2i", 0.453, 0.4046, 0.1999], ["H", "2i", 0.4613, 0.9804, 0.6359], ["O", "2i", 0.075, 0.2578, 0.0559], ["O", "2i", 0.2197, 0.9336, 0.8556]], "relaxed_in": "r²SCAN+rVV10", "starting_structure": "a measured one from the Crystallography Open Database"}, "ground_state": {"method": "r²SCAN+rVV10", "program": "dft", "energy_above_hull_meV_per_atom": 210, "magnetic_order": "none"}, "notes_on_the_results": {"notes": ["Without the coupling, neither edge is a threefold level that lies clear of the other bands, so no split-off energy is given.", "The remaining notes are on the crystal's structure and ground state.", "Its volume ends 5% smaller than in the measured structure from which it began. The calculation leaves out thermal and zero-point expansion."]}, "run_times": {"this_property": ["r²SCAN single point, 2 runs (62 atoms): 8 s (24 k-points) and 14 s (90 k-points) on 16 vCPUs.", "r²SCAN single point with band energies, 3 runs (62 atoms, 24 k-points): from 7 s (bands at 15 k-points) to 27 s (bands at 107 k-points) on 16 vCPUs (AMD EPYC), summing to 43 s.", "r²SCAN+SOC single point with band energies (62 atoms, 24 k-points, with a search for the band edges over many further k-points): 18 s on 16 vCPUs (AMD EPYC).", "Together these used 22 vCPU-minutes."]}}